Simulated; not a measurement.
{"formula": "BaCuSeF", "space_group": "P4/nmm", "property": "relaxed structure and ground state", "method": {"name": "vdW-DF3-opt2", "program": "VASP 6.6.1", "in_general": "The crystal is relaxed with density functional theory in VASP, a plane-wave PAW code, using vdW-DF3-opt2, a nonlocal van der Waals functional, with spin. DFT starts from a learned potential's guess (PET-MAD or PET-OMat) where that lies near the starting structure, and from the starting structure too where the guess goes far. A few collinear magnetic orders are tried wherever a moment survives, and the relaxation keeps the starting symmetry unless such an order lowers it. All this is at 0 K, for perfectly ordered crystals, without zero-point energy, spin–orbit coupling or a Hubbard U. VASP gives the energies, forces and stresses, and our own optimiser moves the atoms and the cell, with the stress corrected for the finite cutoff."}, "values": {"volume_Å3_per_atom": 20.12, "density_g_per_cm3": 6.17, "formation_energy_eV_per_atom": -2.13, "band_gap_eV": 1.43, "least_direct_gap_eV": 1.43, "magnetic_order": "none"}, "structure": {"origin_choice": 2, "cell": {"a": 4.216, "c": 9.054}, "sites": [["Ba", "2c", 0.25, 0.25, 0.328], ["Cu", "2a", 0.75, 0.25, 0], ["Se", "2c", 0.25, 0.25, 0.8447], ["F", "2b", 0.75, 0.25, 0.5]], "relaxed_in": "vdW-DF3-opt2", "starting_structure": "a calculated one from the Materials Project", "before_relaxation": {"space_group": "P4/nmm", "origin_choice": 2, "cell": {"a": 4.264, "c": 9.247}, "sites": [["Ba", "2c", 0.25, 0.25, 0.3276], ["Cu", "2a", 0.75, 0.25, 0], ["Se", "2c", 0.25, 0.25, 0.8488], ["F", "2b", 0.75, 0.25, 0.5]]}}, "notes_on_the_results": {"notes": ["Relaxed BaCuSeF: space group P4/nmm, 8 atoms in the primitive cell, 20.12 Å³ per atom, 6.17 g/cm³", "Neighbours: Ba has 4 F at 2.62 Å and 4 Se at 3.37 Å [BaF₄Se₄ square antiprism]. Cu has 4 Se at 2.53 Å and 4 Cu at 2.98 Å [CuSe₄ tetrahedron]. Se has 4 Cu at 2.53 Å and 4 Ba at 3.37 Å. F has 4 Ba at 2.62 Å. The shortest Ba–Cu distance is 3.64 Å.", "Formation energy: −2.130 eV per atom, from bcc Ba (space group Im-3m), fcc Cu (space group Fm-3m), trigonal Se (space group P3_121) and F₂ molecules.", "Magnetism: no moments survive from a start with parallel spins.", "Band gap (vdW-DF3-opt2): 1.43 eV, direct, at Γ."]}, "run_times": {"this_calculation": ["VASP, vdW-DF3-opt2 single point, 2 runs (8 atoms): 33 s (32 k-points, spin-polarised, light settings) and 84 s (128 k-points) on 16 vCPUs (Intel Xeon).", "The learned potential PET-OMat, finite-difference Hessian to precondition DFT's relaxation (8 atoms): 9 s on 4 vCPUs (AMD EPYC).", "VASP, vdW-DF3-opt2 relaxation (8 atoms, 32 k-points, 3 steps): 72 s on 16 vCPUs (AMD EPYC).", "VASP, vdW-DF3-opt2 single point with band energies (8 atoms, 64 k-points, bands at 61 k-points): 84 s on 16 vCPUs (Intel Xeon).", "Together these used 73 vCPU-minutes."]}}